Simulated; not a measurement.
{"formula": "K3MgCl5", "space_group": "I4/mcm", "property": "orbital make-up of the electronic states", "method": {"name": "r²SCAN+rVV10, with Löwdin's projections of the states", "program": "our DFT code", "known_error": "In our tests on 61 crystals, our DFT code and VASP agreed within 0.05 eV on a centre and 1 point on a share nine times in ten, but another choice of orbitals often changes a share by 10 to 60% of itself, and typically moves a centre by 0.1 eV, or by 0.3 for an early metal's d and 0.7 for a metal's p."}, "notes": ["Our DFT code projects the states on free atoms' orbitals, made orthogonal by Löwdin's method, and our own script averages over energy, so counts and shares are approximate.", "A shell's centre is the mean energy of the middle 80% of its filled states, over all its element's atoms, and its marks are the means around their 10% and 90% points. Its count includes its share of the bonds, so a formally empty shell has one too.", "Energies are from the valence-band top, and states are counted down to −17 eV. A shell may have gaps between its marks, so its centre is a mean and needn't be a level. Weight in a distant band can pull a mark far out, and the centre too.", "The shares of the highest filled and the lowest empty state are means over any states that are degenerate with them. Those within 0.3 eV can differ, since a flatter band nearby can outweigh that state.", "The remaining notes are on the crystal's structure and ground state.", "The gap of a halide in r²SCAN+rVV10 is typically 25 to 35% too narrow, by our tests."], "caution": "Some of these results are doubtful; see the notes after them.", "structure": {"cell": {"a": 8.287, "c": 14.241}, "sites": [["K", "4a", 0, 0, 0.25], ["K", "8h", 0.1584, 0.6584, 0], ["Mg", "4b", 0, 0.5, 0.25], ["Cl", "4c", 0, 0, 0], ["Cl", "16l", 0.1538, 0.6538, 0.3514]], "relaxed_in": "r²SCAN+rVV10", "starting_structure": "a calculated one from the Alexandria database"}, "values": {"filled_shells": {"K 3p": {"electrons_per_atom": 6.0, "centre_eV": -11.76, "lower_mark_eV": -12.0, "upper_mark_eV": -11.5}, "Cl 3p": {"electrons_per_atom": 5.8, "centre_eV": -1.63, "lower_mark_eV": -2.8, "upper_mark_eV": -0.2}}, "shares_within_0.3_eV_of_the_valence_band_top_percent": {"Cl 3p": 98, "the rest": 2}, "shares_within_0.3_eV_of_the_conduction_band_bottom_percent": {"Cl 3p": 3, "the rest": 97}, "shares_of_the_highest_filled_state_percent": {"Cl 3p": 99, "the rest": 1}, "shares_of_the_lowest_empty_state_percent": {"Cl 3p": 2, "the rest": 98}}, "ground_state": {"method": "r²SCAN+rVV10", "program": "our DFT code", "energy_above_hull_meV_per_atom": 39, "magnetic_order": "none"}, "notes_on_the_results": {"notes": ["The highest energy at which K 3p holds most of the states is −11.27 eV, and the next band begins 7.70 eV above that.", "The rest of the states lies in shells that aren't named, such as most elements' outer s, or in no orbital, as between the atoms. At the conduction-band bottom it is so large that the named shells are a poor description. Most metals' empty p shells aren't projected on, so their neighbours' counts and shares take in part of that weight."]}, "run_times": {"this_property": ["Our DFT code, r²SCAN+rVV10 single point with density of states (18 atoms, 4×4×4 k-mesh, 8×8×8 k-mesh for the density of states): 12 s on 16 vCPUs (AMD EPYC)."]}}